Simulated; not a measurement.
{"formula": "BaAgP", "space_group": "P6_3/mmc", "property": "shifts of the vibrations at Γ with pressure", "method": {"name": "harmonic modes at Γ, from force constants by displacements in r²SCAN+rVV10, in cells with 1% less and more volume, with the shape and atoms relaxed", "program": "The DFT code, with our own scripts for the modes and their slopes", "known_error": "In our tests on 14 insulators without moments, half of 62 measured slopes, all under 10 cm⁻¹ per GPa, were met within 0.4, and nine in ten within 1.1."}, "notes": ["A Grüneisen parameter is −d ln ν/d ln V, and a slope is that times the frequency over the bulk modulus, both at zero pressure and 0 K.", "In our tests, two codes' Grüneisen parameters differed by up to 0.15 for lines above 170 cm⁻¹, and mostly by up to 0.4 for those from 90 to 150, and none under 90 was compared. For a line near 90 cm⁻¹ that pressure softens fast, they were −5.9 and −4.4.", "Polar modes are taken at their transverse frequencies."], "caution": "The crystal's structure or ground state is in some doubt; see the notes after the results.", "values": {"highest_mode_slope_cm-1_per_GPa": 8.8, "highest_mode_gruneisen_parameter": 2.23, "least_gruneisen_parameter_of_modes_from_50_cm-1": 0.3, "modes": [{"frequency_cm-1": 72, "symmetry": "E2u", "allowed_in": "neither Raman nor infrared", "gruneisen_parameter": 2.0, "slope_cm-1_per_GPa": 2.5, "kinetic_energy_and_motion": "Ba 100%"}, {"frequency_cm-1": 76, "symmetry": "E2g", "allowed_in": "Raman", "gruneisen_parameter": 2.1, "slope_cm-1_per_GPa": 2.8, "kinetic_energy_and_motion": "Ag 88%"}, {"frequency_cm-1": 88, "symmetry": "B1g", "allowed_in": "neither Raman nor infrared", "gruneisen_parameter": 1.0, "slope_cm-1_per_GPa": 1.5, "kinetic_energy_and_motion": "Ag 100%"}, {"frequency_cm-1": 101, "symmetry": "E1u", "allowed_in": "infrared", "gruneisen_parameter": 2.1, "slope_cm-1_per_GPa": 3.7, "kinetic_energy_and_motion": "Ba 49%, Ag 47%"}, {"frequency_cm-1": 108, "symmetry": "A2u", "allowed_in": "infrared", "gruneisen_parameter": 0.3, "slope_cm-1_per_GPa": 0.6, "kinetic_energy_and_motion": "Ag 58%, P 22%, Ba 20%"}, {"frequency_cm-1": 124, "symmetry": "A2u", "allowed_in": "infrared", "gruneisen_parameter": 2.2, "slope_cm-1_per_GPa": 4.7, "kinetic_energy_and_motion": "P 67%, Ba 30%"}, {"frequency_cm-1": 132, "symmetry": "B2u", "allowed_in": "neither Raman nor infrared", "gruneisen_parameter": 1.2, "slope_cm-1_per_GPa": 2.9, "kinetic_energy_and_motion": "Ba 100%"}, {"frequency_cm-1": 183, "symmetry": "B1g", "allowed_in": "neither Raman nor infrared", "gruneisen_parameter": 0.82, "slope_cm-1_per_GPa": 2.6, "kinetic_energy_and_motion": "P 100%"}, {"frequency_cm-1": 215, "symmetry": "E1u", "allowed_in": "infrared", "gruneisen_parameter": 2.37, "slope_cm-1_per_GPa": 8.9, "kinetic_energy_and_motion": "P 85%; stretches Ag–P"}, {"frequency_cm-1": 226, "symmetry": "E2g", "allowed_in": "Raman", "gruneisen_parameter": 2.23, "slope_cm-1_per_GPa": 8.8, "kinetic_energy_and_motion": "P 88%; stretches Ag–P"}], "bulk_modulus_GPa": 58, "percent_change_of_axes_for_1_percent_of_volume": {"a": 0.26, "c": 0.48}}, "structure": {"cell": {"a": 4.482, "c": 8.865}, "sites": [["Ba", "2a", 0, 0, 0], ["Ag", "2c", "1/3", "2/3", 0.25], ["P", "2d", "1/3", "2/3", 0.75]], "relaxed_in": "r²SCAN+rVV10", "starting_structure": "a measured one from the Crystallography Open Database"}, "ground_state": {"method": "r²SCAN+rVV10", "program": "dft", "energy_above_hull_meV_per_atom": 0, "magnetic_order": "none"}, "notes_on_the_results": {"notes": ["A separate calculation of its harmonic spectrum, by frozen waves, found no imaginary mode at its own wavevectors.", "The remaining notes are on the crystal's structure and ground state.", "In r²SCAN+rVV10, a gap as narrow as this crystal's is often half the real one, or less."]}, "run_times": {"this_property": ["r²SCAN+rVV10 relaxation in a fixed cell, 5 runs (6 atoms, 405 k-points, 1 step): 5 to 8 s each on 16 vCPUs (AMD EPYC), summing to 32 s.", "r²SCAN+rVV10 finite-difference Γ-point phonons with their ground state, 3 runs (6 atoms, 196 k-points): 27 to 37 s each on 16 vCPUs (Intel Xeon), summing to 91 s.", "Together these used 33 vCPU-minutes."]}}